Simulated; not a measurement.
{"formula": "La4FeSb2Se10", "space_group": "Pbcm", "property": "a calculation that gave no result", "of": "relaxed structure and ground state", "method": {"name": "optB86b-vdW", "program": "VASP 6.6.1", "in_general": "The crystal is relaxed with density functional theory in VASP, a plane-wave PAW code, using optB86b-vdW, a nonlocal van der Waals functional, with spin. DFT starts from a learned potential's guess (PET-MAD or PET-OMat) where that lies near the starting structure, and from the starting structure too where the guess goes far. A few collinear magnetic orders are tried wherever a moment survives, and the relaxation keeps the starting symmetry unless such an order lowers it. All this is at 0 K, for perfectly ordered crystals, without zero-point energy, spin–orbit coupling or a Hubbard U. VASP gives the energies, forces and stresses, and our own optimiser moves the atoms and the cell, with the stress corrected for the finite cutoff."}, "notes": ["Its times may leave out other runs that it had begun."], "structure": {"relaxed_in": null, "starting_structure": "a measured one from the Crystallography Open Database", "before_relaxation": {"space_group": "Pbcm", "cell": {"a": 15.596, "b": 7.869, "c": 13.96}, "sites": [["La", "4c", 0.1208, 0.25, 0], ["La", "4c", 0.6236, 0.25, 0], ["La", "4d", 0.188, 0.6262, 0.25], ["La", "4d", 0.4354, 0.371, 0.25], ["Fe", "4c", 0.3764, 0.25, 0], ["Sb", "4d", 0.034, 0.9507, 0.25], ["Sb", "4d", 0.2842, 0.0493, 0.25], ["Se", "4d", 0.1292, 0.2439, 0.25], ["Se", "4d", 0.3706, 0.7579, 0.25], ["Se", "8e", 0.0444, 0.5813, 0.1029], ["Se", "8e", 0.207, 0.5836, 0.6026], ["Se", "8e", 0.2885, 0.0756, 0.6027], ["Se", "8e", 0.4652, 0.0824, 0.1061]]}}, "notes_on_the_results": {"notes": ["It was stopped before it finished."]}, "run_times": {"this_calculation": ["The learned potential PET-OMat, first guess at the structure, which DFT may not use (68 atoms): 9 s on 4 vCPUs (AMD EPYC).", "VASP, optB86b-vdW single point (68 atoms, 4 k-points, spin-polarised, light settings): 31 min on 32 vCPUs (AMD EPYC).", "The learned potential PET-OMat, finite-difference Hessian to precondition DFT's relaxation (68 atoms): 19 s on 4 vCPUs (Intel Xeon).", "VASP, optB86b-vdW relaxation, unfinished (68 atoms, 12 k-points, spin-polarised): 5.0 h on 32 vCPUs (AMD EPYC).", "Together these used 177 vCPU-hours."]}}